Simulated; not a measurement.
{"formula": "SrAg2GeSe2S2", "space_group": "C2", "property": "electric field gradients and quadrupole couplings", "method": {"name": "r²SCAN", "program": "dft", "known_error": "In our tests on 74 crystals, 83 quadrupole couplings of various elements lay typically 10% from the measured ones, and within 25% four times in five, though small ones can be far off."}, "notes": ["The gradients are for atoms at rest. Vzz is the tensor's principal value of largest size. A coupling is the size of eQVzz/h, for the isotope's tabulated quadrupole moment Q (Stone, IAEA, INDC(NDS)-0833, 2021). A site's number counts its element's sites in the structure's order.", "The remaining notes are on the crystal's structure and ground state.", "r²SCAN puts Cu's and Ag's filled d levels too high, so such a compound's gap is typically 0.6 to 1.1 eV too narrow, and can close."], "caution": "Some of these results are doubtful; see the notes after them.", "values": {"sites": {"Ag1": {"Vzz_1e21_V_per_m2": -11.7, "asymmetry": 0.66}, "Ag2": {"Vzz_1e21_V_per_m2": -12.5, "asymmetry": 0.85}, "Sr": {"Vzz_1e21_V_per_m2": -2.95, "asymmetry": 0.44, "isotope": "87Sr", "quadrupole_coupling_size_MHz": 21.8, "highest_NQR_line_MHz": 3.57}, "Ge": {"Vzz_1e21_V_per_m2": -1.94, "asymmetry": 0.21, "isotope": "73Ge", "quadrupole_coupling_size_MHz": 9.2, "highest_NQR_line_MHz": 1.53}, "Se": {"Vzz_1e21_V_per_m2": 28.4, "asymmetry": 0.57}, "S": {"Vzz_1e21_V_per_m2": 12.7, "asymmetry": 0.55, "Vzz_axis": "towards a neighbouring Ge", "isotope": "33S", "quadrupole_coupling_size_MHz": 21.4, "highest_NQR_line_MHz": 11.2}}}, "structure": {"cell": {"a": 9.844, "b": 7.836, "c": 6.949, "beta": 133.79}, "sites": [["Ag", "2a", 0, 0, 0], ["Ag", "2a", 0, 0.3831, 0], ["Sr", "2b", 0, 0.6767, 0.5], ["Ge", "2b", 0, 0.1652, 0.5], ["Se", "4c", 0.1954, 0.3387, 0.885], ["S", "4c", 0.1822, 0.0056, 0.4912]], "relaxed_in": "r²SCAN", "starting_structure": "a calculated one from the Open Quantum Materials Database"}, "ground_state": {"method": "r²SCAN", "program": "dft", "energy_above_hull_meV_per_atom": 8, "magnetic_order": "none"}, "notes_on_the_results": {"notes": ["By Löwdin's projections, S's p orbital along the axis of Vzz holds 1.32 electrons, and the two across it 1.72 each on average. These counts move charge from anions to cations, so they compare only between sites with like neighbours, and to about 0.03 electron. In our tests such counts followed large changes of a gradient, but not always those of about 10%.", "Where the asymmetry is near 1, Vzz's sign and axis say little."]}, "run_times": {"this_property": ["r²SCAN single point with electric field gradients (8 atoms, 192 k-points): 19 s on 4 vCPUs (AMD EPYC).", "r²SCAN single point (8 atoms, 192 k-points): 28 s on 4 vCPUs (AMD EPYC).", "Together these used 3.1 vCPU-minutes."]}}